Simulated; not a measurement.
{"material": "amorphous Ga₆₈In₂₅Zn₇ oxide", "family": "amorphous oxide semiconductors", "design": {"base": "Ga", "second": "Zn", "second_percent": 7, "third": "In", "third_percent": 25, "fourth": null, "fourth_percent": 0}, "nominal_atomic_percent": {"Ga": 27.59, "In": 10.14, "O": 59.43, "Zn": 2.84}, "method": "One cell of this glass, which learned potentials quenched from the melt and DFT then relaxed. One cell's values scatter about the glass's. Springs kept the hot anions from pairing. So fast a quench leaves more disorder than a real glass has, and the composition may really crystallise or unmix. VASP then calculated the cells in r²SCAN+rVV10 at one k-point, without spin. A cell counts as relaxed if no force is over 0.15 eV/Å. A learned potential proposes how the ions follow a strain or a field, and directions in which it slides are pinned. That can leave one cell's modulus a fifth too high. The moduli are Voigt's averages, an upper bound. Neighbours are counted within 1.32 times the cation's usual distance to its three nearest anions, and their means are over the cations. The mean bond length averages each kind of bond's median. The formation energy is from the elements' crystals and molecules, whose runs had their own cutoff and k-meshes, with no correction. The electrons' responses are plain r²SCAN's. The spectrum is of independent electrons on a finer mesh, with the empty bands raised by HSE06's shift. Tauc's line is fitted where α is 30,000 to 200,000 per cm, and no gap is given where it ends well below the cells' lowest transitions. The index is at 633 nm, from ε∞ in a finite field, with that spectrum's dispersion.", "check_against_measurements": {"summary": "Against measurements on dense films and bulk glasses of oxides and oxynitrides, this method's mean error, and its root-mean-square error in a change, were: density 1% low and 5% (45 cases); Young's modulus 18% low and 21% (29 cases); index 1% high and 3% (34 cases); dielectric constant κ 3% low and 37% (76 cases); Tauc gap 13% low and 23% (31 cases, and 1 with no value). Over amorphous materials of all sorts, they were 1% high and 2% for 50 bond lengths, and 1% high and 13% for 53 coordination numbers. No formation energy or thermal conductivity was compared.", "properties": {"density": {"bar": "met", "least_change_taken_as_resolved": "12%"}, "Young's modulus": {"bar": "missed, with an error in a change of 21% (23% among films), against a bar of 11% and 64% for predicting no change", "least_change_taken_as_resolved": "26%"}, "refractive index": {"bar": "missed, with an error in a change of 4.1% among films, against a bar of 3.5% and 19% for predicting no change", "least_change_taken_as_resolved": "7%"}, "dielectric constant κ": {"bar": "missed, with an error in a change of 37% (45% among films), against a bar of 15% and 90% for predicting no change", "least_change_taken_as_resolved": "57%"}, "mean bond length": {"bar": "missed, with an error in a change of 2.7% among films, against a bar of 2% and 22% for predicting no change", "least_change_taken_as_resolved": "4%"}, "mean coordination number": {"bar": "missed, with an error in a change of 13% (15% among films), against a bar of 10% and 69% for predicting no change", "least_change_taken_as_resolved": "17%"}}}, "atoms_in_the_cell": {"Ga": 28, "In": 10, "O": 60, "Zn": 3}, "density_g_per_cm3": 5.635, "youngs_modulus_gpa": 99.524, "mean_coordination": 4.659, "mean_bond_length_angstrom": 1.965, "formation_energy_ev_per_atom": -1.922, "bulk_modulus_gpa": 72.591, "shear_modulus_gpa": 39.136, "failures": [], "structure_from_the_learned_potential": {"cubic_cell_side_angstrom": 10.828, "positions_angstrom": {"Ga": [[4.42, 6.444, 9.206], [1.863, 1.172, 10.198], [7.425, 3.434, 10.127], [3.135, 8.993, 3.531], [7.333, 5.07, 7.224], [7.508, 7.461, 9.275], [4.019, 3.601, 9.799], [6.634, 9.117, 3.179], [1.342, 3.808, 5.107], [7.676, 1.05, 3.251], [0.221, 0.053, 7.379], [6.623, 2.169, 6.071], [2.433, 6.686, 0.419], [3.703, 5.141, 3.182], [9.897, 2.134, 1.057], [6.877, 4.254, 2.364], [5.001, 0.691, 8.463], [9.644, 9.427, 4.34], [4.407, 4.334, 6.624], [2.659, 1.682, 7.21], [10.418, 7.924, 0.032], [8.023, 9.779, 0.401], [5.809, 1.241, 0.578], [8.476, 6.379, 4.508], [1.44, 0.662, 4.351], [2.231, 8.772, 8.936], [4.752, 10.531, 5.607], [10.489, 5.194, 7.171]], "In": [[5.598, 7.113, 1.208], [9.797, 5.154, 0.084], [3.879, 9.785, 0.702], [1.825, 3.035, 1.826], [4.581, 1.617, 3.394], [2.735, 7.07, 5.996], [10.044, 2.708, 8.451], [7.891, 10.404, 7.546], [0.707, 6.458, 3.322], [5.825, 7.713, 6.033]], "O": [[3.364, 5.335, 10.341], [9.49, 0.799, 7.902], [9.89, 9.574, 0.548], [6.415, 2.475, 2.577], [6.111, 6.593, 10.084], [2.844, 3.348, 6.319], [6.228, 9.68, 6.594], [7.176, 8.463, 1.424], [3.744, 0.054, 7.223], [0.024, 3.739, 1.137], [9.565, 9.58, 6.217], [1.793, 7.976, 4.363], [4.141, 8.734, 5.245], [4.765, 4.757, 8.392], [4.55, 6.043, 5.905], [3.442, 7.624, 8.081], [2.53, 10.296, 9.966], [8.054, 4.845, 3.63], [9.17, 6.948, 9.867], [1.284, 0.871, 6.139], [6.63, 1.303, 7.741], [10.584, 4.663, 8.976], [3.161, 0.029, 4.091], [3.928, 7.783, 10.818], [8.849, 5.677, 6.28], [10.64, 6.649, 1.353], [9.874, 7.559, 4.247], [9.22, 1.987, 2.702], [1.285, 7.638, 10.136], [2.468, 5.301, 4.569], [3.9, 2.202, 8.545], [0.015, 3.504, 6.529], [5.365, 10.764, 10.082], [7.411, 0.511, 1.131], [10.756, 4.715, 4.18], [7.995, 3.954, 8.48], [2.708, 2.681, 10.799], [1.316, 2.402, 3.806], [5.969, 10.753, 3.857], [8.306, 10.054, 3.335], [7.798, 4.581, 0.728], [0.872, 9.246, 7.815], [0.701, 1.132, 0.887], [3.64, 3.376, 2.755], [8.047, 1.913, 4.979], [2.42, 5.967, 2.076], [4.954, 1.65, 5.464], [5.721, 2.894, 10.521], [7.78, 9.29, 9.392], [0.212, 10.375, 3.635], [2.208, 9.187, 1.868], [6.223, 3.985, 6.202], [8.972, 2.347, 10.316], [1.127, 1.497, 8.545], [0.82, 6.535, 6.789], [7.053, 7.617, 4.357], [4.787, 8.618, 2.536], [4.276, 0.829, 1.498], [5.416, 5.481, 2.474], [6.898, 6.839, 7.622]], "Zn": [[9.337, 3.36, 4.128], [10.653, 8.076, 6.588], [0.556, 10.162, 1.723]]}}, "structure_relaxed_by_dft": {"cubic_cell_side_angstrom": 10.784, "positions_angstrom": {"Ga": [[4.432, 6.435, 9.152], [1.854, 1.191, 10.161], [7.404, 3.44, 10.109], [3.107, 8.949, 3.521], [7.272, 5.045, 7.207], [7.474, 7.412, 9.232], [4.002, 3.619, 9.742], [6.608, 9.066, 3.157], [1.271, 3.81, 5.101], [7.641, 1.036, 3.238], [0.163, 10.781, 7.277], [6.6, 2.133, 6.081], [2.43, 6.708, 0.424], [3.733, 5.167, 3.27], [9.884, 2.134, 1.094], [6.855, 4.238, 2.376], [4.961, 0.68, 8.464], [9.608, 9.417, 4.291], [4.376, 4.28, 6.549], [2.609, 1.664, 7.193], [10.395, 7.91, 10.747], [7.985, 9.757, 0.382], [5.772, 1.284, 0.625], [8.486, 6.318, 4.518], [1.417, 0.69, 4.3], [2.26, 8.77, 8.835], [4.71, 10.471, 5.614], [10.433, 5.176, 7.196]], "In": [[5.584, 7.069, 1.194], [9.786, 5.138, 0.093], [3.876, 9.754, 0.7], [1.871, 3.119, 1.829], [4.549, 1.607, 3.416], [2.733, 7.019, 5.982], [9.997, 2.665, 8.426], [7.845, 10.346, 7.507], [0.721, 6.44, 3.296], [5.798, 7.652, 5.963]], "O": [[3.348, 5.338, 10.285], [9.436, 0.745, 7.952], [9.858, 9.558, 0.493], [6.37, 2.451, 2.56], [6.117, 6.487, 10.06], [2.78, 3.336, 6.292], [6.206, 9.615, 6.546], [7.157, 8.418, 1.393], [3.695, 0.011, 7.232], [0.037, 3.758, 1.192], [9.558, 9.585, 6.17], [1.747, 7.969, 4.388], [4.114, 8.677, 5.218], [4.744, 4.756, 8.305], [4.539, 5.954, 5.702], [3.486, 7.601, 7.995], [2.525, 10.266, 9.923], [7.971, 4.772, 3.714], [9.151, 6.896, 9.786], [1.242, 0.88, 6.089], [6.598, 1.281, 7.755], [10.587, 4.606, 8.977], [3.137, 0.025, 4.076], [3.952, 7.775, 10.732], [8.807, 5.723, 6.325], [10.643, 6.665, 1.328], [9.867, 7.545, 4.287], [9.182, 1.992, 2.73], [1.309, 7.631, 10.039], [2.373, 5.303, 4.554], [3.879, 2.204, 8.503], [10.698, 3.471, 6.484], [5.348, 10.722, 10.088], [7.385, 0.531, 1.13], [10.636, 4.756, 4.191], [7.973, 3.932, 8.449], [2.702, 2.708, 10.762], [1.282, 2.435, 3.769], [5.94, 10.709, 3.851], [8.274, 10.005, 3.27], [7.79, 4.586, 0.762], [0.921, 9.171, 7.666], [0.721, 1.137, 0.9], [3.654, 3.394, 2.84], [8.027, 1.834, 5.002], [2.456, 5.939, 2.076], [4.906, 1.639, 5.492], [5.686, 2.922, 10.491], [7.723, 9.242, 9.34], [0.225, 10.333, 3.566], [2.2, 9.064, 1.831], [6.206, 3.946, 6.159], [8.951, 2.356, 10.307], [1.111, 1.49, 8.504], [0.854, 6.462, 6.783], [7.061, 7.575, 4.319], [4.767, 8.572, 2.526], [4.211, 0.847, 1.514], [5.417, 5.477, 2.493], [6.773, 6.802, 7.602]], "Zn": [[9.294, 3.315, 4.189], [10.683, 8.01, 6.372], [0.579, 10.1, 1.666]]}}, "run_times": ["melt and quench on the learned potential PET-MAD-S 1.6 (with VASP's single points, to correct its pressure), 6 runs (99 to 101 atoms): 1,965 to 4,202 s each on 16 vCPUs (AMD EPYC, Intel Xeon).", "r²SCAN+rVV10 relaxation in VASP, 6 runs (99 to 101 atoms): 1,142 to 4,675 s each on 16 vCPUs (AMD EPYC, Intel Xeon).", "r²SCAN response to a field in VASP, 4 runs (99 to 101 atoms): 2,089 to 2,581 s each on 16 vCPUs (AMD EPYC).", "r²SCAN+rVV10 force constants in VASP, 4 runs (99 to 101 atoms): 1,784 to 2,049 s each on 16 vCPUs (AMD EPYC, Intel Xeon).", "r²SCAN+rVV10 elastic constants in VASP, 6 runs (99 to 101 atoms): 2,369 to 3,772 s each on 16 vCPUs (AMD EPYC, Intel Xeon).", "HSE06 levels in VASP, 4 runs (99 to 101 atoms): 379 to 581 s each on 16 vCPUs (AMD EPYC).", "r²SCAN optical spectrum in VASP, 4 runs (99 to 101 atoms): 1,160 to 2,933 s each on 16 vCPUs (AMD EPYC, Intel Xeon)."]}